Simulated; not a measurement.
{"material": "amorphous Sn₇₀Ga₃₀ oxide", "family": "amorphous oxide semiconductors", "design": {"base": "Sn", "second": "Ga", "second_percent": 30, "third": null, "third_percent": 0, "fourth": null, "fourth_percent": 0}, "nominal_atomic_percent": {"Ga": 10.53, "O": 64.91, "Sn": 24.56}, "method": "One cell of this glass, which learned potentials quenched from the melt and DFT then relaxed. One cell's values scatter about the glass's. Springs kept the hot anions from pairing. So fast a quench leaves more disorder than a real glass has, and the composition may really crystallise or unmix. VASP then calculated the cells in r²SCAN+rVV10 at one k-point, without spin. A cell counts as relaxed if no force is over 0.15 eV/Å. A learned potential proposes how the ions follow a strain or a field, and directions in which it slides are pinned. That can leave one cell's modulus a fifth too high. The moduli are Voigt's averages, an upper bound. Neighbours are counted within 1.32 times the cation's usual distance to its three nearest anions, and their means are over the cations. The mean bond length averages each kind of bond's median. The formation energy is from the elements' crystals and molecules, whose runs had their own cutoff and k-meshes, with no correction. The electrons' responses are plain r²SCAN's. ε∞ is from our DFT code, by perturbation theory on a 3×3×3 mesh, with the cells as VASP had relaxed them. The ions' part of κ is VASP's, with Born charges from a finite field at one k-point. The spectrum is VASP's, of independent electrons on a 3×3×3 mesh, with the empty bands raised by HSE06's shift. Tauc's line is fitted where α is 30,000 to 200,000 per cm, and no gap is given where it ends well below the cells' lowest transitions. The index is at 633 nm, from our DFT code's ε∞, with that spectrum's dispersion.", "check_against_measurements": {"summary": "Against measurements on dense films and bulk glasses of oxides and oxynitrides, this method's mean error, and its root-mean-square error in a change, were: density 1% low and 5% (45 cases); Young's modulus 18% low and 21% (29 cases); index 1% high and 3% (34 cases); dielectric constant κ 3% low and 37% (76 cases); Tauc gap 13% low and 23% (31 cases, and 1 with no value). Over amorphous materials of all sorts, they were 1% high and 2% for 50 bond lengths, and 1% high and 13% for 53 coordination numbers. No formation energy or thermal conductivity was compared. Those cases had ε∞ from VASP's finite field at one k-point, so the index and κ with our DFT code's ε∞ haven't been compared with measurements.", "properties": {"density": {"bar": "met", "least_change_taken_as_resolved": "12%"}, "Young's modulus": {"bar": "missed, with an error in a change of 21% (23% among films), against a bar of 11% and 64% for predicting no change", "least_change_taken_as_resolved": "26%"}, "refractive index": {"bar": "missed, with an error in a change of 4.1% among films, against a bar of 3.5% and 19% for predicting no change", "least_change_taken_as_resolved": "7%"}, "dielectric constant κ": {"bar": "missed, with an error in a change of 37% (45% among films), against a bar of 15% and 90% for predicting no change", "least_change_taken_as_resolved": "57%"}, "mean bond length": {"bar": "missed, with an error in a change of 2.7% among films, against a bar of 2% and 22% for predicting no change", "least_change_taken_as_resolved": "4%"}, "mean coordination number": {"bar": "missed, with an error in a change of 13% (15% among films), against a bar of 10% and 69% for predicting no change", "least_change_taken_as_resolved": "17%"}}}, "atoms_in_the_cell": {"Ga": 10, "O": 63, "Sn": 24}, "density_g_per_cm3": 6.321, "youngs_modulus_gpa": 117.193, "mean_coordination": 5.471, "mean_bond_length_angstrom": 2.022, "formation_energy_ev_per_atom": -1.8, "static_dielectric_constant": 17.397, "refractive_index": 2.101, "bulk_modulus_gpa": 112.025, "shear_modulus_gpa": 44.202, "electronic_dielectric_constant": 4.213, "hse06_gap_between_levels_at_gamma_ev": 2.609, "failures": [], "structure_from_the_learned_potential": {"cubic_cell_side_angstrom": 10.634, "positions_angstrom": {"Ga": [[9.028, 3.174, 9.895], [0.789, 0.819, 10.407], [6.376, 1.073, 0.241], [9.285, 9.485, 3.769], [6.207, 6.396, 8.526], [3.184, 7.626, 8.687], [4.058, 9.56, 0.723], [9.052, 2.033, 1.889], [3.126, 5.721, 0.755], [0.666, 3.368, 4.3]], "O": [[4.599, 6.725, 7.617], [9.238, 7.671, 4.587], [7.125, 6.383, 1.439], [6.331, 4.27, 2.853], [4.539, 0.829, 6.514], [4.172, 5.613, 5.348], [5.41, 0.405, 3.919], [1.789, 1.048, 1.383], [2.728, 9.12, 7.363], [5.314, 0.826, 8.968], [2.591, 10.224, 4.44], [9.32, 3.04, 8.051], [0.148, 8.204, 7.051], [1.372, 3.857, 7.977], [9.718, 0.532, 2.754], [1.591, 6.551, 1.465], [4.473, 8.392, 4.333], [0.511, 9.645, 10.587], [2.462, 1.438, 9.606], [5.128, 3.196, 0.076], [10.163, 3.311, 2.756], [2.749, 9.023, 1.85], [2.371, 3.653, 5.494], [5.546, 8.764, 1.518], [9.158, 7.991, 10.43], [0.03, 10.174, 4.938], [6.382, 7.985, 9.42], [7.352, 2.234, 9.749], [8.382, 3.744, 0.957], [4.069, 3.447, 8.119], [8.037, 8.67, 2.42], [4.039, 2.869, 2.489], [4.643, 0.677, 0.93], [3.907, 6.566, 10.076], [2.028, 1.116, 6.84], [9.807, 6.265, 2.097], [7.617, 9.852, 4.65], [3.905, 5.961, 2.494], [2.143, 6.289, 7.708], [1.703, 1.891, 3.9], [1.837, 7.383, 4.779], [9.549, 5.678, 7.459], [7.054, 6.64, 6.847], [6.626, 4.935, 9.502], [4.665, 2.88, 4.832], [0.078, 0.457, 8.562], [6.572, 7.166, 4.14], [6.657, 3.812, 7.016], [8.667, 5.066, 4.839], [10.359, 4.677, 10.27], [7.32, 10.166, 10.368], [8.535, 8.809, 7.876], [2.263, 4.064, 0.66], [5.868, 9.186, 6.694], [0.285, 8.888, 2.714], [7.39, 2.148, 4.864], [3.668, 9.298, 9.586], [7.179, 1.513, 1.912], [7.48, 0.76, 7.385], [10.217, 2.782, 5.685], [9.992, 1.892, 0.22], [1.577, 4.693, 3.346], [0.828, 7.366, 9.593]], "Sn": [[5.896, 2.981, 8.629], [7.324, 8.241, 0.561], [2.926, 7.633, 3.206], [0.411, 2.153, 7.456], [8.952, 7.286, 6.491], [6.466, 0.475, 5.746], [5.387, 7.279, 5.808], [6.82, 9.804, 8.416], [8.354, 3.56, 6.112], [6.572, 4.526, 0.873], [3.575, 4.374, 3.821], [6.198, 9.108, 3.394], [8.202, 6.316, 3.333], [3.203, 1.469, 5.173], [5.983, 2.348, 3.339], [0.411, 4.708, 1.596], [3.463, 0.258, 8.218], [1.076, 0.147, 3.075], [10.286, 9.041, 8.855], [0.152, 7.889, 1.0], [1.471, 9.058, 5.775], [3.34, 2.275, 0.7], [3.176, 4.745, 6.994], [0.48, 5.568, 8.638]]}}, "structure_relaxed_by_dft": {"cubic_cell_side_angstrom": 10.616, "positions_angstrom": {"Ga": [[9.005, 3.193, 9.887], [0.785, 0.823, 10.388], [6.376, 1.05, 0.244], [9.266, 9.479, 3.768], [6.178, 6.38, 8.514], [3.139, 7.612, 8.669], [4.043, 9.548, 0.725], [9.033, 2.041, 1.899], [3.141, 5.693, 0.743], [0.673, 3.38, 4.304]], "O": [[4.574, 6.712, 7.593], [9.231, 7.647, 4.574], [7.12, 6.374, 1.439], [6.297, 4.266, 2.861], [4.531, 0.824, 6.508], [4.178, 5.599, 5.33], [5.397, 0.397, 3.905], [1.79, 1.053, 1.385], [2.71, 9.1, 7.354], [5.308, 0.819, 8.96], [2.595, 10.205, 4.435], [9.293, 3.042, 8.038], [0.146, 8.183, 7.039], [1.366, 3.836, 7.977], [9.705, 0.539, 2.759], [1.615, 6.555, 1.463], [4.456, 8.372, 4.322], [0.538, 9.622, 10.567], [2.463, 1.434, 9.585], [5.079, 3.241, 0.068], [10.152, 3.317, 2.761], [2.735, 9.021, 1.863], [2.368, 3.643, 5.486], [5.537, 8.744, 1.508], [9.157, 7.966, 10.406], [0.025, 10.165, 4.949], [6.362, 7.973, 9.407], [7.333, 2.236, 9.744], [8.348, 3.749, 0.977], [4.06, 3.431, 8.087], [8.023, 8.678, 2.409], [4.029, 2.85, 2.489], [4.639, 0.683, 0.939], [3.91, 6.541, 10.033], [2.019, 1.107, 6.828], [9.802, 6.264, 2.085], [7.599, 9.814, 4.66], [3.932, 5.945, 2.476], [2.12, 6.274, 7.66], [1.697, 1.888, 3.894], [1.835, 7.358, 4.781], [9.522, 5.671, 7.44], [7.037, 6.63, 6.832], [6.637, 4.923, 9.485], [4.664, 2.871, 4.833], [0.061, 0.448, 8.545], [6.559, 7.144, 4.122], [6.632, 3.815, 6.997], [8.653, 5.037, 4.817], [10.337, 4.683, 10.257], [7.342, 10.144, 10.35], [8.517, 8.797, 7.867], [2.243, 4.05, 0.656], [5.847, 9.168, 6.679], [0.285, 8.873, 2.715], [7.38, 2.14, 4.858], [3.654, 9.279, 9.57], [7.167, 1.5, 1.919], [7.476, 0.76, 7.371], [10.198, 2.77, 5.678], [9.976, 1.902, 0.225], [1.597, 4.708, 3.339], [0.863, 7.349, 9.566]], "Sn": [[5.886, 2.98, 8.615], [7.32, 8.224, 0.555], [2.909, 7.596, 3.191], [0.402, 2.144, 7.445], [8.928, 7.287, 6.479], [6.452, 0.468, 5.737], [5.377, 7.264, 5.792], [6.802, 9.786, 8.402], [8.336, 3.55, 6.105], [6.538, 4.53, 0.879], [3.594, 4.366, 3.804], [6.181, 9.085, 3.386], [8.196, 6.298, 3.325], [3.194, 1.466, 5.167], [5.972, 2.337, 3.337], [0.418, 4.707, 1.598], [3.459, 0.255, 8.201], [1.082, 0.146, 3.069], [10.275, 9.021, 8.839], [0.169, 7.881, 0.998], [1.467, 9.042, 5.762], [3.329, 2.273, 0.697], [3.174, 4.74, 6.974], [0.474, 5.552, 8.613]]}}, "run_times": ["r²SCAN response to a field in our DFT code, 4 runs (97 atoms): 25 to 31 s each on one H100."]}